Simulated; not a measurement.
{"formula": "CaGe2O5", "space_group": "P-1", "property": "point defect", "of": {"defect": "Li on Ca's site"}, "method": {"name": "DD-RSH-CAM supercell at one k-point, with the atoms held where r²SCAN left them after a search in PBEsol, and corrected for its size", "program": "VASP 6.6.1, with our DFT code for the band gap and the permittivities, and pydefect 0.10.1 for the correction", "known_error": "Four deep acceptors' levels were 0.4 to 1.2 eV deeper than measured."}, "notes": ["Charges from +1 to −1 were calculated, in a supercell of 80 atoms whose images lie 9.9 Å apart. There, at one mean-value k-point, away from Γ, VASP relaxed nine defect structures with PBEsol, and then, with r²SCAN, the best at each charge that the defect held. A relaxation stops, often at its first step in the second functional, once it is predicted to gain under 4 meV more in the first or 8 meV in the second, and that gain is counted. One that runs out of steps may have up to 50 meV left. The size correction (after Kumagai and Oba) uses a static permittivity of 10.7 to 12.1 by axis.", "VASP then ran DD-RSH-CAM on four of the defect's structures and on the perfect cell, with the atoms held. Those are the states that were stable in r²SCAN or might become so, and the hybrid hasn't tested any other charge. The valence-band top is the perfect cell's highest level, moved by r²SCAN's step from its k-point to the true top, and the gap of 6.4 eV is DD-RSH-CAM's by our DFT code. DD-RSH-CAM's share of exact exchange falls from 100% at short range to 28% at long range, which is the inverse of the crystal's electronic permittivity, and is half way between at 0.3 Å.", "This Li has no valence electron left to give once the defect's charge is −1, so at +1 the further holes are on the host's atoms, some of which may have formed a new bond. Only the nearest neighbours are listed, so longer bonds may be left out.", "The remaining notes are on the crystal's structure and ground state.", "The gap in r²SCAN is typically 20 to 30% too narrow, by our tests."], "caution": "Some of these results are doubtful; see the notes after them.", "structure": {"cell": {"a": 5.424, "b": 5.536, "c": 6.882, "alpha": 105.19, "beta": 101.96, "gamma": 106.73}, "sites": [["Ca", "2i", 0.3387, 0.6807, 0.2308], ["Ge", "1a", 0, 0, 0], ["Ge", "1b", 0, 0, 0.5], ["Ge", "2i", 0.3113, 0.6807, 0.7421], ["O", "2i", 0.068, 0.9299, 0.2459], ["O", "2i", 0.0787, 0.6851, 0.8849], ["O", "2i", 0.2597, 0.3571, 0.5812], ["O", "2i", 0.3, 0.8867, 0.589], ["O", "2i", 0.3777, 0.2346, 0.0656]], "relaxed_in": "r²SCAN", "starting_structure": "a measured one from the Crystallography Open Database"}, "values": {"host_band_gap_eV": 6.35, "stable_charges": [1, 0, -1], "further_charges_may_be_stable": true, "transition_levels": [{"charges": "+1/0", "above_valence_band_eV": 0.76, "below_conduction_band_eV": 5.59}, {"charges": "0/-1", "above_valence_band_eV": 2.52, "below_conduction_band_eV": 3.83}]}, "ground_state": {"method": "r²SCAN", "program": "our DFT code", "energy_above_hull_meV_per_atom": 0, "magnetic_order": "none"}, "notes_on_the_results": {"notes": ["As the Fermi level rises through the gap, the defect's charge goes from +1 to 0, then −1. (+1/0) lies 0.76 eV above the valence-band top and 5.59 eV below the conduction-band bottom. (0/−1) lies 2.52 eV above the valence-band top and 3.83 eV below the conduction-band bottom.", "Counting from the valence-band top, the study from r²SCAN's energies, in HSE06's gap of 4.6 eV, has (0/−1) at 1.41 eV. That puts (0/−1) 3.21 eV below HSE06's conduction-band bottom. That study's energy at a charge of 0 isn't plain r²SCAN's, whose self-interaction tends to spread a carrier. The trapped hole's energy is taken from its orbital, as calculated in the same structure without that carrier.", "At a charge of −1, it has 5 O at 1.99 to 2.55 Å, where Ca had 7 O at 2.29 to 2.52 Å, and lies 0.6 Å off the site. At a charge of 0, with one unpaired electron and 84% of the atoms' spin on one O, it has 4 O at 2.05 to 2.20 Å, where Ca had 7 O at 2.29 to 2.52 Å, and lies 0.6 Å off the site. At a charge of +1, it has 6 O at 2.03 to 2.56 Å, where Ca had 7 O at 2.29 to 2.52 Å, and lies 0.3 Å off the site, and one O atom has moved 1.3 Å off its site.", "At a charge of +1, DD-RSH-CAM leaves a force of 2.0 eV/Å, net of any in the perfect cell, on an atom, so that state might gain up to some tenths of an eV by relaxing. With self-interaction taken out, the study in r²SCAN traps a hole 1.41 eV from the valence-band top, at a charge of 0. Methods can differ by half an eV or more on such a carrier, even on one structure.", "No starting structure put a second hole into the first one's distortion, so a state with two may lie lower than any here, which would deepen its level or add one.", "In the study in r²SCAN, the last hole at a charge of +1 is bound hardly more deeply, if at all, than one that traps itself in the perfect crystal, which gains 0.87 eV with its self-interaction avoided. So it may belong or pass to the host, and that charge may not be stable. In our tests on nine oxides of Zn, Cd or main-group metals, DD-RSH-CAM's gap was always wider than the measured one, by 0.7 eV on average. So this gap may be too wide, and levels may lie nearer one edge or both than is given.", "Another form of this crystal is 2 meV per atom lower, so this one may be unstable to a distortion that this supercell can't hold."]}, "run_times": {"this_property": ["Our DFT code, r²SCAN DFPT permittivity and Born charges with their ground state (16 atoms, 60 k-points, 60-point k-mesh for the density and further k-points of its own for the field's response): 22 s on 16 vCPUs (AMD EPYC).", "Our DFT code, RPA@r²SCAN dielectric matrix at one q-point with its ground state (16 atoms, 4 k-points, 758 empty bands, 150 eV screening cutoff): 13 s on 16 vCPUs (AMD EPYC).", "Our DFT code, DD-RSH-CAM single point (16 atoms, 36 k-points): 45 s on 16 vCPUs (AMD EPYC).", "Our DFT code, DD-RSH-CAM's screened stand-in single point with band energies (16 atoms, 36 k-points, bands at 1 k-point): 61 s on 16 vCPUs (AMD EPYC).", "Our DFT code, r²SCAN single point (16 atoms, 60 k-points): 7 s on 4 vCPUs (AMD EPYC).", "Our DFT code, HSE06 single point with band energies (16 atoms, 36 k-points, bands at 1 k-point): 27 s on 16 vCPUs (AMD EPYC).", "Our DFT code, r²SCAN single point with band energies (16 atoms, 120 k-points, bands at 4 k-points): 8 s on 16 vCPUs (AMD EPYC).", "Our DFT code, r²SCAN DFPT Γ-point phonons, permittivity and Born charges with their ground state (16 atoms, 60 k-points, 60-point k-mesh for the density and further k-points of its own for the field's response): 38 s on 16 vCPUs (AMD EPYC).", "pydefect, finite-size charge corrections, 21 runs: 2 to 5 s each on 4 vCPUs (AMD EPYC), summing to 58 s.", "Its runs, timed or not, include those on the perfect crystal, and the semilocal search for the defect's structures."]}}